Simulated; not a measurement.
{"formula": "Ba2MgBi3", "space_group": "Pnma", "property": "electric field gradients and quadrupole couplings", "method": {"name": "r²SCAN+rVV10", "program": "dft", "known_error": "In our tests on 74 crystals, 83 quadrupole couplings of various elements lay typically 10% from the measured ones, and within 25% four times in five, though small ones can be far off."}, "notes": ["The gradients are for atoms at rest. Vzz is the tensor's principal value of largest size. A coupling is the size of eQVzz/h, for the isotope's tabulated quadrupole moment Q (Stone, IAEA, INDC(NDS)-0833, 2021, and for Bi arXiv:2503.19488). A site's number counts its element's sites in the structure's order. The gradients are calculated with harder PAW data than usual, which can change the gradients at elements other than Bi by about a tenth.", "Spin–orbit coupling is left out, which can move the gradients at and beside Bi. In our tests it moved some heavy elements' by next to nothing, and Bi's in Bi₂Se₃ by over half."], "caution": "Some of these results are doubtful; see the notes after them.", "structure": {"cell": {"a": 8.451, "b": 5.055, "c": 20.567}, "sites": [["Ba", "4c", 0.14, 0.25, 0.0825], ["Ba", "4c", 0.1521, 0.25, 0.2916], ["Mg", "4c", 0.4453, 0.25, 0.9421], ["Bi", "4c", 0.0603, 0.25, 0.8193], ["Bi", "4c", 0.1464, 0.25, 0.6785], ["Bi", "4c", 0.227, 0.25, 0.47]], "relaxed_in": "r²SCAN+rVV10", "starting_structure": "a calculated one from the Alexandria database"}, "values": {"sites": {"Ba1": {"Vzz_1e21_V_per_m2": 2.02, "asymmetry": 0.1, "isotope": "137Ba", "quadrupole_coupling_size_MHz": 11.5, "highest_NQR_line_MHz": 5.76}, "Ba2": {"Vzz_1e21_V_per_m2": 3.53, "asymmetry": 0.69, "isotope": "137Ba", "quadrupole_coupling_size_MHz": 20.1, "highest_NQR_line_MHz": 10.8}, "Mg": {"Vzz_1e21_V_per_m2": 0.58, "asymmetry": 0.75, "isotope": "25Mg", "quadrupole_coupling_size_MHz": 2.81, "highest_NQR_line_MHz": 0.774}, "Bi1": {"Vzz_1e21_V_per_m2": -85.2, "asymmetry": 0.63, "Vzz_axis": "along b", "isotope": "209Bi", "quadrupole_coupling_size_MHz": 869, "highest_NQR_line_MHz": 140}, "Bi2": {"Vzz_1e21_V_per_m2": -76.3, "asymmetry": 0.71, "Vzz_axis": "along b", "isotope": "209Bi", "quadrupole_coupling_size_MHz": 779, "highest_NQR_line_MHz": 124}, "Bi3": {"Vzz_1e21_V_per_m2": -4.35, "asymmetry": 0.36, "Vzz_axis": "at 59° to its shortest bond (to Mg)", "isotope": "209Bi", "quadrupole_coupling_size_MHz": 44.3, "highest_NQR_line_MHz": 7.31}}}, "ground_state": {"method": "r²SCAN+rVV10", "program": "dft", "energy_above_hull_meV_per_atom": 52, "magnetic_order": "none"}, "notes_on_the_results": {"notes": ["By Löwdin's projections, Bi1's p orbital along the axis of Vzz holds 1.40 electrons, and the two across it 1.04 each on average; Bi2's p orbital along the axis of Vzz holds 1.43 electrons, and the two across it 1.11 each on average; Bi3's p orbital along the axis of Vzz holds 1.44 electrons, and the two across it 1.44 each on average. These counts move charge from anions to cations, so they compare only between sites with like neighbours, and to about 0.03 electron. In our tests such counts followed large changes of a gradient, but not always those of about 10%.", "At Ba1, Ba2 and Mg, a coarser mesh of k-points may change the gradient by up to a quarter, or by 0.04 × 10²¹ V/m² where it is small."]}, "run_times": {"this_property": ["r²SCAN+rVV10 single point with electric field gradients, 2 runs (24 atoms, 800 eV cutoff): 2.1 min (100 k-points) and 8.3 min (224 k-points) on 16 vCPUs (Intel Xeon).", "r²SCAN+rVV10 single point (24 atoms, 100 k-points): 68 s on 16 vCPUs (Intel Xeon).", "Together these used 3.1 vCPU-hours."]}}